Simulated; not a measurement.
{"formula": "LiHfF5", "space_group": "C2/c", "property": "electric field gradients and quadrupole couplings", "method": {"name": "r²SCAN", "program": "dft", "known_error": "In our tests on 74 crystals, 83 quadrupole couplings of various elements lay typically 10% from the measured ones, and within 25% four times in five, though small ones can be far off."}, "notes": ["The gradients are for atoms at rest. Vzz is the tensor's principal value of largest size. A coupling is the size of eQVzz/h, for the isotope's tabulated quadrupole moment Q (Stone, IAEA, INDC(NDS)-0833, 2021). A site's number counts its element's sites in the structure's order.", "Spin–orbit coupling is left out, which can move the gradients at and beside Hf. In our tests it moved some heavy elements' by next to nothing, and Bi's in Bi₂Se₃ by over half.", "The remaining notes are on the crystal's structure and ground state.", "The gap of a halide in r²SCAN is typically 25 to 35% too narrow, by our tests."], "caution": "The crystal's structure or ground state is in some doubt; see the notes after the results.", "values": {"sites": {"Li": {"Vzz_1e21_V_per_m2": -0.09, "asymmetry": 0.39, "Vzz_axis": "at 26° to its shortest bond (to F)", "isotope": "7Li", "quadrupole_coupling_size_MHz": 0.087, "highest_NQR_line_MHz": 0.045}, "Hf": {"Vzz_1e21_V_per_m2": 34.6, "asymmetry": 0.12, "isotope": "177Hf", "quadrupole_coupling_size_MHz": 2820, "highest_NQR_line_MHz": 604}, "F1": {"Vzz_1e21_V_per_m2": 7.8, "asymmetry": 0.12}, "F2": {"Vzz_1e21_V_per_m2": 3.23, "asymmetry": 0.69}, "F3": {"Vzz_1e21_V_per_m2": 3.52, "asymmetry": 0.43}}}, "structure": {"cell": {"a": 8.366, "b": 7.142, "c": 7.998, "beta": 119.84}, "sites": [["Li", "4e", 0, 0.4287, 0.25], ["Hf", "4a", 0, 0, 0], ["F", "4e", 0, 0.9253, 0.25], ["F", "8f", 0.0318, 0.2632, 0.4465], ["F", "8f", 0.2301, 0.4639, 0.8517]], "relaxed_in": "r²SCAN", "starting_structure": "a calculated one from the Alexandria database"}, "ground_state": {"method": "r²SCAN", "program": "dft", "energy_above_hull_meV_per_atom": 61, "magnetic_order": "none"}, "notes_on_the_results": {"notes": ["The remaining notes are on the crystal's structure and ground state.", "Learned potentials relaxed some other structures of this formula and put them higher, and DFT didn't calculate them, so one may still be lower."]}, "run_times": {"this_property": ["r²SCAN single point with electric field gradients (14 atoms, 180 k-points): 34 s on 4 vCPUs (Intel Xeon)."]}}